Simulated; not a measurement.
{"formula": "C12H14Br2SiZr", "space_group": "C2/c", "property": "Bader charges", "method": {"name": "r²SCAN+rVV10, with Bader's analysis of the density", "program": "our DFT code", "known_error": "In our tests on over 100 crystals, our DFT code's and VASP's mean charges of an element differed by 0.01 e in the median, and by about 0.3 e at most, in perchlorates, where our DFT code's match a calculation with all the electrons."}, "notes": ["Sites are numbered by element in the order of the structure's list, and are given only where an element's atoms differ by 0.05 e or more.", "A Bader charge is not an oxidation state: in a salt it's usually smaller, and in an alloy it also counts how the atoms share the space.", "Our own script averages the atoms' charges, and gives any maximum of the density on a bond between two like atoms of a non-metal or metalloid to those atoms.", "The remaining notes are on the crystal's structure and ground state.", "In a crystal of molecules, the gap in r²SCAN+rVV10 was typically 35 to 45% narrower than by G₀W₀ in our tests."], "structure": {"cell": {"a": 13.484, "b": 10.039, "c": 10.999, "beta": 112.32}, "sites": [["Zr", "4e", 0, 0.1797, 0.25], ["Si", "4e", 0, 0.5142, 0.25], ["C", "8f", 0.0091, 0.3863, 0.1305], ["C", "8f", 0.0375, 0.1948, 0.4965], ["C", "8f", 0.0745, 0.1956, 0.0684], ["C", "8f", 0.0783, 0.3103, 0.4568], ["C", "8f", 0.1034, 0.3113, 0.1481], ["C", "8f", 0.1264, 0.3891, 0.8178], ["H", "8f", 0.0841, 0.1194, 0.5642], ["H", "8f", 0.1289, 0.1211, 0.0592], ["H", "8f", 0.1253, 0.3189, 0.8931], ["H", "8f", 0.1395, 0.3333, 0.7399], ["H", "8f", 0.1621, 0.3373, 0.4891], ["H", "8f", 0.1842, 0.3387, 0.211], ["H", "8f", 0.1946, 0.4559, 0.8624], ["Br", "8f", 0.1584, 0.0107, 0.3387]], "relaxed_in": "r²SCAN+rVV10", "starting_structure": "a measured one from the Crystallography Open Database"}, "values": {"mean_charges_e": {"Zr": 2.11, "Si": 2.94, "C": -0.39, "H": 0.07, "Br": -0.64}, "charges_of_unlike_sites_e": {"C1": -0.77, "C2": -0.17, "C3": -0.16, "C4": -0.22, "C5": -0.22, "C6": -0.83, "H1": 0.09, "H2": 0.1, "H3": 0.05, "H4": 0.04, "H5": 0.09, "H6": 0.08, "H7": 0.02}, "mean_basin_volumes_Å3": {"Zr": 12.7, "Si": 4.6, "C": 12.1, "H": 6.8, "Br": 40.4}}, "ground_state": {"method": "r²SCAN+rVV10", "program": "our DFT code", "energy_above_hull_meV_per_atom": 107, "magnetic_order": "none"}, "run_times": {"this_property": ["Our DFT code, r²SCAN+rVV10 single point with Bader charges (60 atoms, 60 k-points): 43 s on 16 vCPUs (Intel Xeon)."]}}